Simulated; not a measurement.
{"series": "Adatoms on Ir(111) with a quarter monolayer of S", "what_changes": "the adatom", "about": "These values are gathered from the members' own records, and the series may have further members that aren't given here. A pair of members is compared in the methods that have both. The methods disagree on it if two put it in opposite orders, each by more than any stated margin, and it's otherwise too close to tell if one is within that margin. Signs are counted likewise. A percentage is null where the mean size is within the margin. Agreement between methods doesn't show that they're right.", "quantities": [{"quantity": "barrier for hopping, in the easiest direction, in eV"}, {"quantity": "adsorption energy, in eV", "methods_and_checks": ["Plane-wave PAW in the DFT code. Sites and paths were searched on a learned potential that was corrected to each member's first method, and were converged in every semilocal one, while any hybrid's values are single points. An adsorption energy is from the clean slab and the free atom, and is negative where the atom binds. Against 26 measured adsorption energies of metal atoms, nearly all on metals, r²SCAN+rVV10's median error is 26% (0.53 eV; always guessing the measured median gives 15%), and it binds too strongly in 21. That misses our mark of 10%."], "members": [{"member": "Co", "note": "Its own record lists a doubt, and the adatom is only metastable on the surface. In r²SCAN+rVV10, PBEsol and RPBE its slab has a lower, reconstructed top layer, from which any adsorption energy counts.", "PBEsol": -4.277}, {"member": "Cu", "PBEsol": -3.232}, {"member": "Mo", "note": "Its own record lists a doubt, and the adatom is only metastable on the surface. In r²SCAN+rVV10, PBEsol and RPBE its slab has a lower, reconstructed top layer, from which any adsorption energy counts.", "PBEsol": -5.501}, {"member": "Ru", "note": "Its own record lists a doubt.", "PBEsol": -5.612}, {"member": "W", "note": "Its own record lists a doubt.", "PBEsol": -7.076}, {"member": "Ir", "note": "Its own record lists a doubt, and the adatom is only metastable on the surface. In r²SCAN+rVV10, PBEsol and RPBE its slab has a lower, reconstructed top layer, from which any adsorption energy counts.", "PBEsol": -6.162}], "agreement": {"margin": 0.02, "all methods": {"on_each_member's_sign": {"agree": 6, "disagree": 0}, "on_each_pair's_order": {"agree": 14, "disagree": 1}}}}]}